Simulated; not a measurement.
{"formula": "KAcSiS4", "space_group": "P2_1/m", "property": "spin–orbit splittings at the band edges", "method": {"name": "r²SCAN with spin–orbit coupling", "program": "dft", "known_error": "In our tests on 11 semiconductors with no atom heavier than tellurium, r²SCAN's split-off energies were typically 5% under the measured ones (in Carrier and Wei, arXiv:cond-mat/0403409), while its gaps are usually too narrow, and its spin splittings have had only one test against measurement (Sakano et al., arXiv:1205.3005)."}, "notes": ["The bands, and so the gap, were made self-consistent with spin–orbit coupling, with no atom moved.", "The crystal has an inversion, which with time reversal keeps every level twofold, so no band's spins are split.", "Coordinates of k are in the reciprocal axes of the conventional cell.", "The remaining notes are on the crystal's structure and ground state.", "The gap in r²SCAN+rVV10 is typically 20 to 30% too narrow, by our tests."], "values": {"r²SCAN_gap_without_the_coupling_eV": 3.31, "r²SCAN_gap_with_the_coupling_eV": 3.3, "valence_top_at": "Γ", "conduction_bottom_at": "near k = (0.46, 0, −0.03)", "valence_spin_splitting_meV": 0, "valence_spin_splitting_coefficient_α_eV_Å": 0, "conduction_spin_splitting_meV": 0, "conduction_spin_splitting_coefficient_α_eV_Å": 0}, "structure": {"cell": {"a": 6.686, "b": 6.636, "c": 8.691, "beta": 107.13}, "sites": [["K", "2e", 0.2169, 0.25, 0.4315], ["Ac", "2e", 0.2669, 0.25, 0.9488], ["Si", "2e", 0.7047, 0.25, 0.8003], ["S", "2e", 0.8723, 0.25, 0.0536], ["S", "2e", 0.9028, 0.25, 0.653], ["S", "4f", 0.4993, 0.0016, 0.2411]], "relaxed_in": "r²SCAN+rVV10", "starting_structure": "a calculated one from the Alexandria database"}, "ground_state": {"method": "r²SCAN+rVV10", "program": "dft", "energy_above_hull_meV_per_atom": 0, "magnetic_order": "none"}, "notes_on_the_results": {"notes": ["Without the coupling, neither edge is a threefold level that lies clear of the other bands, so no split-off energy is given."]}, "run_times": {"this_property": ["r²SCAN single point (14 atoms, 24 k-points): 17 s on 4 vCPUs (Intel Xeon).", "r²SCAN single point (14 atoms, 120 k-points): 9 s on 16 vCPUs (AMD EPYC).", "r²SCAN single point with band energies, 2 runs (14 atoms, 24 k-points): 10 s (bands at 47 k-points) and 11 s (bands at 85 k-points) on 16 vCPUs (AMD EPYC).", "r²SCAN+SOC single point with band energies (14 atoms, 24 k-points, with a search for the band edges over many further k-points): 5.0 min on 16 vCPUs (AMD EPYC).", "Together these used 90 vCPU-minutes."]}}